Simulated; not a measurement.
{"formula": "Rb3GdBr2Cl4", "space_group": "C2", "property": "Mössbauer parameters", "of": {"nucleus": "155Gd"}, "method": {"name": "r²SCAN+rVV10", "program": "dft", "known_error": "In our tests its isomer shifts missed 17 measured ones by 0.02 mm/s on average, of a range of 0.7."}, "notes": ["The parameters are for atoms at rest. Velocities are for the γ ray of 86.5 keV. The coupling is eQVzz, for the ground level's tabulated quadrupole moment Q of +1270 mb (Stone, IAEA, INDC(NDS)-0833, 2021).", "The isomer shift is against a source in SmPd₃, from the density at the nucleus by a straight line that is fitted to the measured shifts of 17 sites. Thirteen of those sites are in closely related silicides, and none is in an oxide. In our tests on three metals, Vzz was 0.4 to 1.6 times the measured one.", "Spin–orbit coupling is left out, which can move the gradients at and beside Gd. In our tests it moved some heavy elements' by next to nothing, and Bi's in Bi₂Se₃ by over half.", "The gradients are those of the magnetic state, whose order, uneven filling of the orbitals or slight distortion can give a site a gradient or an asymmetry that the structure's symmetry forbids.", "The remaining notes are on the crystal's structure and ground state.", "The gap of a halide in r²SCAN+rVV10 is typically 25 to 35% too narrow, by our tests.", "r²SCAN+rVV10 can choose the wrong magnetic order, or give one to a crystal that really has none."], "caution": "The crystal's structure or ground state is in some doubt; see the notes after the results.", "structure": {"cell": {"a": 8.199, "b": 13.464, "c": 7.87, "beta": 114.17}, "sites": [["Rb", "2a", 0, 0, 0], ["Rb", "2a", 0, 0.3142, 0], ["Rb", "2b", 0, 0.84, 0.5], ["Gd", "2a", 0, 0.6474, 0], ["Br", "4c", 0.2301, 0.797, 0.2327], ["Cl", "4c", 0.1836, 0.657, 0.7873], ["Cl", "4c", 0.2264, 0.5064, 0.2056]], "relaxed_in": "r²SCAN+rVV10", "starting_structure": "a calculated one, made by putting other elements into a structure from the Materials Project or the Crystallography Open Database and relaxing it with the learned potential PET-OMat"}, "values": {"sites": {"Gd": {"isomer_shift_mm_per_s": 0.53, "quadrupole_coupling_mm_per_s": -1.92, "Vzz_1e21_V_per_m2": -4.36, "asymmetry": 0.13, "Vzz_axis": "at 13° to its shortest bond (to Cl)"}}}, "ground_state": {"method": "r²SCAN+rVV10", "program": "dft", "energy_above_hull_meV_per_atom": 83, "magnetic_order": "ferromagnetic", "kind_of_order_is_decided_in_this_method": false}, "notes_on_the_results": {"notes": ["No hyperfine field is given, since in our tests at Eu and Gd its contact part was 3 to 8 times the whole measured field.", "The remaining notes are on the crystal's structure and ground state.", "The magnetic order is undecided, since the lowest states are too close to rank with confidence. The spins lie 7.9 Å or more apart and hardly couple, so they would be paramagnetic at all but the lowest temperatures."]}, "run_times": {"this_property": ["r²SCAN+rVV10 single point with electric field gradients (10 atoms, 180 k-points, spin-polarised): 2.2 min on 16 vCPUs (Intel Xeon)."]}}